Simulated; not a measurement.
{"formula": "CaPbMgCl6", "space_group": "P-31c", "property": "spin–orbit splittings at the band edges", "method": {"name": "r²SCAN with spin–orbit coupling", "program": "dft", "known_error": "In our tests on 11 semiconductors with no atom heavier than tellurium, r²SCAN's split-off energies were typically 5% under the measured ones (in Carrier and Wei, arXiv:cond-mat/0403409), while its gaps are usually too narrow, and its spin splittings have had only one test against measurement (Sakano et al., arXiv:1205.3005)."}, "notes": ["The bands, and so the gap, were made self-consistent with spin–orbit coupling, with no atom moved.", "The crystal has an inversion, which with time reversal keeps every level twofold, so no band's spins are split.", "The ground state's gap with the coupling is from another run, whose band edges were sought in another way.", "Coordinates of k are in the reciprocal axes of the conventional cell.", "The remaining notes are on the crystal's structure and ground state.", "Without spin–orbit coupling, the gap in r²SCAN+rVV10 of a halide of Tl or Pb is typically about 10% too narrow.", "With spin–orbit coupling a gap in r²SCAN+rVV10 is usually too narrow, so it needn't be nearer the real one than the gap without."], "values": {"r²SCAN_gap_without_the_coupling_eV": 4.68, "r²SCAN_gap_with_the_coupling_eV": 3.66, "valence_top_at": "Γ", "conduction_bottom_at": "near k = (0.33, 0.33, 0.42)", "valence_spin_splitting_meV": 0, "valence_spin_splitting_coefficient_α_eV_Å": 0, "conduction_spin_splitting_meV": 0, "conduction_spin_splitting_coefficient_α_eV_Å": 0}, "structure": {"cell": {"a": 6.75, "c": 12.163}, "sites": [["Ca", "2c", "1/3", "2/3", 0.25], ["Pb", "2b", 0, 0, 0], ["Mg", "2d", "2/3", "1/3", 0.25], ["Cl", "12i", 0.0237, 0.3693, 0.6313]], "relaxed_in": "r²SCAN+rVV10", "starting_structure": "a calculated one from the Alexandria database"}, "ground_state": {"method": "r²SCAN+rVV10", "program": "dft", "energy_above_hull_meV_per_atom": 34, "magnetic_order": "none"}, "notes_on_the_results": {"notes": ["Without the coupling, neither edge is a threefold level that lies clear of the other bands, so no split-off energy is given."]}, "run_times": {"this_property": ["r²SCAN single point, 2 runs (18 atoms): 11 s (32 k-points) and 17 s (108 k-points) on 4 vCPUs (Intel Xeon).", "r²SCAN single point with band energies (18 atoms, 32 k-points, bands at 24 k-points): 9 s on 16 vCPUs (Intel Xeon).", "r²SCAN single point with band energies (18 atoms, 32 k-points, bands at 15 k-points): 20 s on 4 vCPUs (Intel Xeon).", "r²SCAN+SOC single point with band energies (18 atoms, 32 k-points, with a search for the band edges over many further k-points): 30 s on 16 vCPUs (Intel Xeon).", "Together these used 14 vCPU-minutes."]}}